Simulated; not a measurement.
{"title": "β-hydride elimination, on hydroxylated monoclinic HfO₂(-111), with 2.3 terminal OH and 2.3 bridging OH per nm²: first Hf(NMe₂)₄ binds at O–H and loses NMe₂ as HNMe₂; and in this step the grafted group's NMe₂ gives a hydrogen to the central atom and leaves", "sort": "β-hydride elimination", "process": "Steps of this sort occur in a precursor's thermal decomposition, as in chemical vapour deposition. These molecules and this surface are one of many combinations that were calculated for comparison, and need not be a working process.", "equation": "O–Hf(NMe₂)₃* → O–HfH(NMe₂)₂* + MeN=CH₂", "notation": "A star marks what is bound to the surface. The atoms before a grafted atom count the surface's hydrogens that its ligands have taken, and it may be bonded to more. NMe₂ is dimethylamido.", "surface": "hydroxylated monoclinic HfO₂(-111), with 2.3 terminal OH and 2.3 bridging OH per nm², carrying the product of O–H* + Hf(NMe₂)₄ → O–Hf(NMe₂)₃* + HNMe₂. Its Hf atom is bonded to two O of the face's own", "molecules": ["Hf(NMe₂)₄, tetrakis(dimethylamido)hafnium (TDMAH)"], "series": [{"series": "on several surfaces: first Hf(NMe₂)₄ binds at X–H and loses NMe₂ as HNMe₂; and in this step the grafted group's NMe₂ gives a hydrogen to the central atom and leaves", "what_changes": "the surface", "here": "hydroxylated monoclinic HfO₂(-111), with 2.3 terminal OH and 2.3 bridging OH per nm²"}, {"series": "on hydroxylated monoclinic HfO₂(-111), with 2.3 terminal OH and 2.3 bridging OH per nm²: first HfL₄ binds at O–H and loses L as HL; and in this step the grafted group's L gives a hydrogen to the central atom and leaves", "what_changes": "the ligand L", "here": "NMe₂"}], "method": {"slab": "The slab was cut from the bulk crystal, with 3 trilayers, of which the lowest is held. Water was split on it, at places that were sought with the learned potential PET-MAD and ranked in r²SCAN+rVV10. Its back has the same ending, which is held too. The cell has r²SCAN+rVV10's own lattice constants. A terminal OH can lean over to bridge two Hf at almost no change of energy, so an adsorbate can move it. On the like face of ZrO₂ every OH is bridging. For this record DFT relaxed all but the 45 held atoms of the slab's 153 (Hf₃₇C₆H₂₉N₃O₇₈), in a periodic cell of 11.87 by 12.09 Å at 114° (1.31 nm²) that is 27.5 Å high.", "dft": "Plane-wave PAW DFT in our DFT code, with a cutoff of 540 eV (around which the plane waves fade out), the Γ point alone, Gaussian smearing of 0.01 eV and a dipole correction. Each gas is one molecule in a box, at the same cutoff. Structures were converged on r²SCAN+rVV10's own forces, to 0.03 eV/Å unless a doubt says otherwise, by our optimiser, in which a learned potential only chooses the next point. Each energy is then a single point with a search for lower electronic states, magnetic ones included. The values in HSE06-D3(BJ), rev-vdW-DF2, RPBE and ωB97M-V are such single points on r²SCAN+rVV10's structures, and not those methods' own minima or saddles. RPBE has no dispersion term, so can put a state that dispersion binds, as it does a large adsorbed molecule, far too high.", "search": "Paths were searched with the potential PET-MAD (PET-MAD-S 1.6, learned from r²SCAN without spin), with D3(BJ) added. From 6 choices of reacting atoms it relaxed 222 poses with the bonds half made, tried to climb from 38 of them to saddles, and drove the bonds from 20 other starts, and found 16 paths, repeats included. The choices were of these sorts: from a CH₃ bonded to one N; from a CH₃ bonded to one Hf and one N. A second learned potential made 148 further searches for saddles. 5 of the lowest paths were then tried in DFT. The record gives one that runs downhill from the gas if there is one, and otherwise the lowest, preferring those without side reactions. Each saddle has a negative curvature in DFT, and was followed down on both sides. A lower path, or another reaction altogether, may exist.", "zero_point_terms": "They are harmonic, from the vibrations of 18 atoms at and around the reacting bonds, with all the others held. Each is for r²SCAN+rVV10's own states, and needn't suit a method whose value is between others.", "warnings": "The optimiser's points go through the program's interface for dynamics, which can warn of a trajectory's energy whenever the search jumps to an unrelated structure. A real change of electronic state at a given structure shows against its single point, and is then listed as a doubt."}, "known_errors": ["This sort of step hasn't been checked against measurements. Where 17 of our saddles' energies from the gas were set against experiments, mostly for small molecules on silicon and metals, r²SCAN+rVV10 was off by 0.38 eV on average (70% of their mean size), and too low in 16. On the same structures the error was 0.30 eV (55%) in rev-vdW-DF2, 0.28 eV (51%) in RPBE.", "In 97 random steps of this kind, searched with one potential, a second search with twice the tries found a path more than 0.1 eV lower, or one with no barrier, in 16, where barriers averaged 0.9 eV. Three slower ones hadn't ended, and neither search can find a mechanism that wasn't among its routes.", "On our structures, mostly of non-metals, VASP's single points repeated 133 of r²SCAN+rVV10's barriers to 0.008 eV on average (1% of their mean size), and 159 reaction energies to 0.012 eV (1%). A finer k-mesh moved such values by under 0.01 eV on average (under 1%), and by 0.17 eV at most.", "Energies are electronic ones, extrapolated to no smearing, with no zero-point, thermal or entropy terms and no spin–orbit coupling. They hold for this slab and coverage, and the slab's size wasn't varied for this case."], "doubts": ["Some of these results are doubtful; see the notes after them."], "reacting_bonds": {"site_and_mechanism": "from a CH₃ bonded to one N", "bonds_to_form": ["Hf126–H134"], "bonds_to_break": ["C129–H134"], "bonds_free_to_break_or_stay": ["Hf126–N128"]}, "outcome": "One saddle was found on the path. The path's largest rise is from the surface before the step to the products apart.", "values": [{"quantity": "barrier", "definition": "The energy of the saddle less that of the surface before the step.", "eV": {"r²SCAN+rVV10": 1.94, "HSE06-D3(BJ)": 2.03, "rev-vdW-DF2": 1.89, "RPBE": 2.12, "ωB97M-V": 1.89}, "agreement": "The slab's 4 methods with dispersion span 0.14 eV, or 7% of r²SCAN+rVV10's value.", "zero_point_term_to_add_eV": {"r²SCAN+rVV10": -0.12}}, {"quantity": "reverse barrier", "definition": "The energy of the saddle less that of the path's end.", "eV": {"r²SCAN+rVV10": 0.23, "HSE06-D3(BJ)": 0.27, "rev-vdW-DF2": 0.23, "RPBE": 0.24, "ωB97M-V": 0.32}, "agreement": "The slab's 4 methods with dispersion span 0.09 eV, or 39% of r²SCAN+rVV10's value.", "zero_point_term_to_add_eV": {"r²SCAN+rVV10": -0.03}}, {"quantity": "largest rise", "definition": "Each method's own largest rise from one state to a later one, between the reactants and the products, among the states that it calculated. In r²SCAN+rVV10 it's from the surface before the step to the products apart.", "eV": {"r²SCAN+rVV10": 2.52, "HSE06-D3(BJ)": 2.53, "rev-vdW-DF2": 2.36, "RPBE": 2.12, "ωB97M-V": 2.39}, "agreement": "The slab's 4 methods with dispersion span 0.17 eV, or 7% of r²SCAN+rVV10's value.", "zero_point_term_to_add_eV": {"r²SCAN+rVV10": -0.22}}, {"quantity": "reaction energy", "definition": "The energy of the products apart less that of the surface before the step. It's negative where the step releases energy. The surface after was relaxed from this path's end, and may not be in its lowest form.", "eV": {"r²SCAN+rVV10": 2.52, "HSE06-D3(BJ)": 2.53, "rev-vdW-DF2": 2.36, "RPBE": 1.8, "ωB97M-V": 2.39}, "agreement": "The slab's 4 methods with dispersion agree on the sign, and span 0.17 eV, or 7% of r²SCAN+rVV10's value. RPBE, without dispersion, has the same sign as r²SCAN+rVV10.", "zero_point_term_to_add_eV": {"r²SCAN+rVV10": -0.22}}, {"quantity": "reaction energy to the lowest product found", "definition": "The same equation's energy, to the lowest product of a separate search over sites and conformers, which a learned potential proposed and DFT relaxed. No path to that product was calculated. This case's series take this value. Its route or site, before it relaxed: from a CH₃ bonded to one N. In it Hf126 is bonded to O120, H142, N128, O109, N146 and C145; H142 is bonded to Hf126 and Hf107.", "eV": {"r²SCAN+rVV10": 2.41, "HSE06-D3(BJ)": 2.38, "rev-vdW-DF2": 2.13, "RPBE": 1.02, "ωB97M-V": 2.41}, "agreement": "The slab's 4 methods with dispersion agree on the sign, and span 0.28 eV, or 12% of r²SCAN+rVV10's value. RPBE, without dispersion, has the same sign as r²SCAN+rVV10."}, {"quantity": "reaction energy before anything leaves", "definition": "The energy of the path's end less that of the surface before the step.", "eV": {"r²SCAN+rVV10": 1.71, "HSE06-D3(BJ)": 1.76, "rev-vdW-DF2": 1.67, "RPBE": 1.88, "ωB97M-V": 1.57}, "agreement": "The slab's 4 methods with dispersion agree on the sign, and span 0.19 eV, or 11% of r²SCAN+rVV10's value. RPBE, without dispersion, has the same sign as r²SCAN+rVV10.", "zero_point_term_to_add_eV": {"r²SCAN+rVV10": -0.09}}, {"quantity": "desorption energy of what leaves", "definition": "The energy of the products apart less that of the path's end. It includes the surface's relaxation afterwards, and no barrier to it was searched for.", "eV": {"r²SCAN+rVV10": 0.81, "HSE06-D3(BJ)": 0.76, "rev-vdW-DF2": 0.69, "RPBE": -0.08, "ωB97M-V": 0.82}, "agreement": "The slab's 4 methods with dispersion agree on the sign, and span 0.13 eV, or 16% of r²SCAN+rVV10's value. RPBE, without dispersion, has the opposite sign to r²SCAN+rVV10.", "zero_point_term_to_add_eV": {"r²SCAN+rVV10": -0.13}}], "rate_constants": {"about": "log₁₀ of rates in s⁻¹ over one saddle at one site, by harmonic transition-state theory. Each takes its method's energies, and r²SCAN+rVV10's quantum vibrations of the atoms that the zero-point terms cover, with those under 50 cm⁻¹ raised to that. The spread is that of the methods with dispersion. It isn't the whole error, since tunnelling, other paths, anharmonic motion and the other atoms' entropy are left out. None is given where a barrier is too low for the theory, or from a molecule that the method binds by under 3kT. They haven't been checked against measurements, and aren't rates of growth or etching.", "tables": [{"of": "From the surface before the step over the saddle. The products lie above this saddle, so the whole step can be far slower.", "rates": [{"celsius": 100, "log10_per_second": {"r²SCAN+rVV10": -12.4, "HSE06-D3(BJ)": -13.5, "rev-vdW-DF2": -11.7, "RPBE": -14.8, "ωB97M-V": -11.6}, "spread_in_decades": 1.9}, {"celsius": 200, "log10_per_second": {"r²SCAN+rVV10": -7.1, "HSE06-D3(BJ)": -8.0, "rev-vdW-DF2": -6.6, "RPBE": -9.0, "ωB97M-V": -6.5}, "spread_in_decades": 1.5}, {"celsius": 300, "log10_per_second": {"r²SCAN+rVV10": -3.7, "HSE06-D3(BJ)": -4.5, "rev-vdW-DF2": -3.3, "RPBE": -5.3, "ωB97M-V": -3.2}, "spread_in_decades": 1.3}, {"celsius": 400, "log10_per_second": {"r²SCAN+rVV10": -1.3, "HSE06-D3(BJ)": -1.9, "rev-vdW-DF2": -0.9, "RPBE": -2.6, "ωB97M-V": -0.9}, "spread_in_decades": 1.0}]}, {"of": "Backwards from the path's end over the saddle. The molecule can desorb instead, so this doesn't rank gases by how readily they react.", "rates": [{"celsius": 100, "log10_per_second": {"r²SCAN+rVV10": 9.8, "HSE06-D3(BJ)": 9.3, "rev-vdW-DF2": 9.9, "RPBE": null, "ωB97M-V": 8.7}, "spread_in_decades": 1.2}, {"celsius": 200, "log10_per_second": {"r²SCAN+rVV10": 10.4, "HSE06-D3(BJ)": 10.1, "rev-vdW-DF2": 10.5, "RPBE": null, "ωB97M-V": 9.5}, "spread_in_decades": 1.0}, {"celsius": 300, "log10_per_second": {"r²SCAN+rVV10": 10.8, "HSE06-D3(BJ)": 10.5, "rev-vdW-DF2": 10.9, "RPBE": null, "ωB97M-V": 10.1}, "spread_in_decades": 0.8}, {"celsius": 400, "log10_per_second": {"r²SCAN+rVV10": 11.1, "HSE06-D3(BJ)": 10.8, "rev-vdW-DF2": 11.1, "RPBE": null, "ωB97M-V": 10.5}, "spread_in_decades": 0.6}]}]}, "notes": ["The first search's path had its top at +1.94 eV from the surface before the step in r²SCAN+rVV10, and a saddle at which none of the step's bonds was clearly changing. So the search was repeated from another seed. That gave a path whose saddles and end reach +1.94 eV, and whose last energy, with any further reactions, is +2.52 eV. It was less sound or not clearly better, so this record gives the first. The first's last energy is +2.52 eV."], "states": {"about": "All of these are r²SCAN+rVV10's, unless a key names another method. An atom's number is its place in the cell, and a bonded neighbour is any atom within about 1.3 times the sum of the covalent radii, which at a saddle can be a mere contact. Energies count from the surface before the step, with any arriving gas far away. An imaginary wavenumber is from DFT's curvature along a direction that the optimiser's model gave, so its size is a lower limit. Stiff vibrations are the harmonic ones above 1300 cm⁻¹, of the atoms around the reacting bonds alone. A slab's gap and edges are those of the whole thin slab at its k-points, surface states and underside included, so they aren't the material's own. Where a molecule has no bound empty level, its LUMO is a state of its box. The dipole is the whole cell's, and is positive where its positive end is on top.", "in_order": [{"state": "the surface before the step", "is": "a minimum", "energy_eV": 0.0, "lengths_Å": {"Hf126–H134": 3.22, "C129–H134": 1.09, "Hf126–N128": 2.06}, "bonded_neighbours_Å": {"Hf126": "O120 1.91, O109 2.19, N128 2.06, N146 2.17, N137 2.19, C145 2.67", "N128": "C129 1.45, C127 1.45, Hf126 2.06", "C129": "H134 1.09, H133 1.10, H135 1.10, N128 1.45", "H134": "C129 1.09"}, "bader_charges_e": {"Hf126": 2.49, "N128": -1.26, "C129": 0.4, "H134": -0.02}, "gap_eV": {"r²SCAN+rVV10": 3.42, "HSE06-D3(BJ)": 4.4}, "band_edges_from_the_vacuum_eV": {"r²SCAN+rVV10": {"highest_filled": -5.02, "lowest_empty": -1.61}, "HSE06-D3(BJ)": {"highest_filled": -5.63, "lowest_empty": -1.22}}, "dipole_e_Å": 0.43}, {"state": "the path's start", "is": "a minimum", "energy_eV": 0.0, "lengths_Å": {"Hf126–H134": 3.22, "C129–H134": 1.09, "Hf126–N128": 2.06}}, {"state": "the saddle", "is": "a saddle", "energy_eV": 1.94, "lengths_Å": {"Hf126–H134": 1.92, "C129–H134": 2.28, "Hf126–N128": 2.42}, "angles_deg": {"C129–H134–Hf126": 87, "N128–Hf126–H134": 74}, "imaginary_wavenumber_per_cm": 191, "bonded_neighbours_Å": {"Hf126": "H134 1.92, O120 1.93, O109 2.15, N146 2.18, N137 2.25, N128 2.42, C145 2.70", "N128": "C129 1.28, C127 1.46, Hf126 2.42", "C129": "H135 1.08, H133 1.09, N128 1.28", "H134": "Hf126 1.92"}, "bader_charges_e": {"Hf126": 2.47, "N128": -1.31, "C129": 0.76, "H134": -0.55}, "gap_eV": {"r²SCAN+rVV10": 3.34, "HSE06-D3(BJ)": 4.3}, "dipole_e_Å": 0.6}, {"state": "the path's end", "is": "a minimum", "energy_eV": 1.71, "lengths_Å": {"Hf126–H134": 1.89, "C129–H134": 2.58, "Hf126–N128": 2.43}, "bonded_neighbours_Å": {"Hf126": "H134 1.89, O120 1.95, O109 2.18, N146 2.18, N137 2.24, N128 2.43, C145 2.67", "N128": "C129 1.27, C127 1.45, Hf126 2.43", "C129": "H135 1.08, H133 1.09, N128 1.27", "H134": "Hf126 1.89"}, "bader_charges_e": {"Hf126": 2.47, "N128": -1.29, "C129": 0.76, "H134": -0.59}, "gap_eV": {"r²SCAN+rVV10": 2.94, "HSE06-D3(BJ)": 3.97}, "dipole_e_Å": 0.7}, {"state": "the surface after the step", "is": "a minimum", "lengths_Å": {"Hf126–H134": 1.91}, "stiff_vibrations_per_cm": [1436, 1482, 1522, 1578, 2949, 3033, 3061], "bonded_neighbours_Å": {"Hf126": "O120 1.90, O109 2.15, H134 1.91, N146 2.15, N137 2.17, C145 2.66, C136 2.83", "H134": "Hf126 1.91"}, "bader_charges_e": {"Hf126": 2.48, "H134": -0.64}, "gap_eV": {"r²SCAN+rVV10": 4.05, "HSE06-D3(BJ)": 5.07}, "band_edges_from_the_vacuum_eV": {"r²SCAN+rVV10": {"highest_filled": -6.2, "lowest_empty": -2.14}, "HSE06-D3(BJ)": {"highest_filled": -6.78, "lowest_empty": -1.71}}, "dipole_e_Å": 0.06}, {"state": "the leaving gas", "is": "a molecule of C₂H₅N", "bonded_neighbours_Å": {"N128": "C129 1.26, C127 1.44", "C129": "H133 1.09, H135 1.10, N128 1.26"}, "bader_charges_e": {"N128": -1.21, "C129": 0.78}, "homo_lumo_gap_eV": {"r²SCAN+rVV10": 4.95, "HSE06-D3(BJ)": 6.16}}]}, "structures": {"about": "Positions in Å of the reacting groups and the atoms that hold them, with the vacuum along +z. The slab is periodic in its plane, so two bonded atoms may be printed a cell apart. The minima and saddles are r²SCAN+rVV10's.", "the path's start": "O109 10.35 8.92 15.47; O120 8.07 8.78 16.75; Hf126 9.80 8.79 17.58; C127 8.05 8.14 20.01; N128 9.37 8.59 19.59; C129 10.22 8.76 20.74; H130 8.10 7.17 20.53; H131 7.59 8.85 20.70; H132 7.38 8.03 19.15; H133 9.81 9.50 21.44; H134 11.22 9.11 20.45; H135 10.35 7.83 21.30; N137 10.60 10.82 17.51; C145 12.12 7.52 17.87; N146 10.89 6.93 17.31", "the saddle": "O109 10.34 8.87 15.54; O120 8.05 8.95 16.77; Hf126 9.77 8.70 17.61; C127 6.93 7.46 19.11; N128 8.38 7.33 19.02; C129 9.04 7.42 20.11; H130 6.59 7.55 20.15; H131 6.61 8.33 18.53; H132 6.47 6.58 18.66; H133 8.56 7.57 21.08; H134 10.11 9.30 19.40; H135 10.11 7.25 20.12; N137 10.56 10.80 17.44; C145 12.19 7.52 17.87; N146 10.95 6.89 17.36", "the path's end": "O109 10.35 8.88 15.53; O120 8.07 8.83 16.80; Hf126 9.82 8.72 17.64; C127 7.44 6.69 19.00; N128 8.63 7.45 19.33; C129 9.05 7.38 20.53; H130 7.04 6.15 19.86; H131 6.69 7.39 18.62; H132 7.65 5.99 18.19; H133 8.53 6.76 21.27; H134 10.25 9.35 19.37; H135 9.92 7.97 20.81; N137 10.57 10.83 17.42; C145 12.20 7.53 17.87; N146 10.97 6.90 17.36"}, "notes_on_the_results": {"doubts": ["At the saddle none of the step's own bonds is clearly forming or breaking: each is either well beyond a bond's length or little changed by the unstable mode, in which H133 moves most. So it's either a very loose saddle or that of another motion on the way, such as a group's turning. Values that rest on it are this path's, and a better path may lie lower."]}, "run_times": ["search for the lowest product with the learned potential PET-MAD and D3(BJ), 2 runs (153 to 163 atoms): 517 to 668 s each on 16 vCPUs (AMD EPYC).", "first guesses at the step's saddles with the learned potential PET-MAD and D3(BJ), 3 runs (153 to 163 atoms): 468 to 780 s each on 16 vCPUs (AMD EPYC, Intel Xeon).", "relaxations with a learned potential, and not DFT, 2 runs (145 to 153 atoms): 15 to 112 s each on one shared H100.", "checks of the proposed structures with the learned potential PET-MAD and D3(BJ), 4 runs (153 to 163 atoms): 74 to 399 s each on 8 vCPUs (AMD EPYC).", "r²SCAN+rVV10 relaxation in our DFT code, with the learned potential PET-MAD choosing the steps, 12 runs (126 to 153 atoms): 44 to 137 s each on 16 vCPUs (AMD EPYC, Intel Xeon).", "r²SCAN+rVV10 single point in our DFT code, with a search for lower electronic states, 18 runs (126 to 153 atoms): 99 to 433 s each on 16 vCPUs (AMD EPYC, Intel Xeon).", "r²SCAN+rVV10 relaxation of a molecule in our DFT code, with the learned potential PET-MAD choosing the steps (37 atoms): 97 s on 16 vCPUs (AMD EPYC).", "r²SCAN+rVV10 single point of a molecule in our DFT code, with a search for lower electronic states (37 atoms): 53 s on 16 vCPUs (AMD EPYC).", "search for the step's paths with the learned potential PET-MAD and D3(BJ), 2 runs (153 atoms): 5,156 to 6,083 s each on 16 vCPUs (AMD EPYC).", "searches for saddles and their ends with a learned potential, and not DFT, 6 runs (153 atoms): 13 to 63 s each on one shared H100.", "turning groups about their bonds, with no energies, 2 runs: 4 to 6 s each on 4 vCPUs (AMD EPYC).", "r²SCAN+rVV10 search for saddles and their ends in our DFT code, with the learned potential PET-MAD choosing the steps, 2 runs (153 atoms): 1,633 to 1,699 s each on 16 vCPUs (AMD EPYC).", "r²SCAN+rVV10 relaxation of a molecule in our DFT code, with the learned potential PET-MAD choosing the steps, 2 runs (8 atoms): 22 to 37 s each on 8 vCPUs (AMD EPYC, Intel Xeon).", "r²SCAN+rVV10 single point of a molecule in our DFT code, with a search for lower electronic states, 2 runs (8 atoms): 60 to 62 s each on 8 vCPUs (Intel Xeon).", "rev-vdW-DF2 single point in our DFT code, with a search for lower electronic states, 2 runs (145 to 153 atoms): 88 to 95 s each on 16 vCPUs (AMD EPYC).", "RPBE single point in our DFT code, with a search for lower electronic states, 2 runs (145 to 153 atoms): 66 to 69 s each on 16 vCPUs (AMD EPYC).", "HSE06-D3(BJ) single point in our DFT code, with a search for lower electronic states, 2 runs (145 to 153 atoms): 20 to 27 s each on one H200.", "ωB97M-V single point in our DFT code, with a search for lower electronic states, 2 runs (145 to 153 atoms): 49 to 52 s each on one H200.", "rev-vdW-DF2 single point of a molecule in our DFT code, with a search for lower electronic states, 2 runs (8 atoms): 27 to 31 s each on 8 vCPUs (AMD EPYC, Intel Xeon).", "RPBE single point of a molecule in our DFT code, with a search for lower electronic states, 2 runs (8 atoms): 16 to 17 s each on 8 vCPUs (AMD EPYC, Intel Xeon).", "HSE06-D3(BJ) single point of a molecule in our DFT code, with a search for lower electronic states, 2 runs (8 atoms): 34 to 36 s each on 8 vCPUs (AMD EPYC).", "ωB97M-V single point of a molecule in our DFT code, with a search for lower electronic states, 2 runs (8 atoms): 68 to 91 s each on 8 vCPUs (AMD EPYC).", "rev-vdW-DF2 single points on 3 structures in our DFT code, with a search for lower electronic states, 2 runs (153 atoms): 254 to 466 s each on 16 vCPUs (AMD EPYC, Intel Xeon).", "RPBE single points on 3 structures in our DFT code, with a search for lower electronic states, 2 runs (153 atoms): 255 to 351 s each on 16 vCPUs (AMD EPYC, Intel Xeon).", "HSE06-D3(BJ) single points on 3 structures in our DFT code, with a search for lower electronic states, 2 runs (153 atoms): 61 to 73 s each on one H200.", "ωB97M-V single points on 3 structures in our DFT code, with a search for lower electronic states, 2 runs (153 atoms): 157 to 166 s each on one H200.", "r²SCAN+rVV10 force constants by finite differences in our DFT code, 7 runs (145 to 153 atoms): 987 to 2,210 s each on 16 vCPUs (AMD EPYC, Intel Xeon).", "r²SCAN+rVV10 force constants by finite differences in our DFT code, 2 runs (8 atoms): 221 to 240 s each on 8 vCPUs (AMD EPYC, Intel Xeon)."]}